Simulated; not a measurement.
{"formula": "C2H6CdCl2N10", "space_group": "P2_1/c", "property": "electric field gradients and quadrupole couplings", "method": {"name": "r²SCAN+rVV10", "program": "dft", "known_error": "In our tests on 74 crystals, 83 quadrupole couplings of various elements lay typically 10% from the measured ones, and within 25% four times in five, though small ones can be far off."}, "notes": ["The gradients are for atoms at rest. Vzz is the tensor's principal value of largest size. A coupling is the size of eQVzz/h, for the isotope's tabulated quadrupole moment Q (Stone, IAEA, INDC(NDS)-0833, 2021). A site's number counts its element's sites in the structure's order.", "Our tests had no ²H, and no ¹⁴N in a molecule. Where water or a CH₃, NH₃ or NH₄ group turns, a measured coupling is an average, and can be far smaller.", "The remaining notes are on the crystal's structure and ground state.", "The gap in r²SCAN+rVV10 is typically 20 to 30% too narrow, by our tests."], "caution": "Some of these results are doubtful; see the notes after them.", "structure": {"cell": {"a": 3.677, "b": 16.518, "c": 8.301, "beta": 109.66}, "sites": [["Cd", "2a", 0, 0, 0], ["C", "4e", 0.3795, 0.1544, 0.2846], ["N", "4e", 0.0522, 0.6924, 0.4497], ["N", "4e", 0.0858, 0.2421, 0.6301], ["N", "4e", 0.1182, 0.1266, 0.1396], ["N", "4e", 0.3577, 0.236, 0.2779], ["N", "4e", 0.3954, 0.6101, 0.0866], ["H", "4e", 0.1902, 0.6378, -0.0118], ["H", "4e", 0.3564, 0.5514, 0.1126], ["H", "4e", 0.5283, 0.2218, 0.8617], ["Cl", "4e", 0.3407, 0.0552, 0.7906]], "relaxed_in": "r²SCAN+rVV10", "starting_structure": "a measured one from the Crystallography Open Database"}, "values": {"sites": {"Cd": {"Vzz_1e21_V_per_m2": -3.59, "asymmetry": 0.3}, "C": {"Vzz_1e21_V_per_m2": -1.53, "asymmetry": 0.88}, "N1": {"Vzz_1e21_V_per_m2": -8.92, "asymmetry": 0.49, "isotope": "14N", "quadrupole_coupling_size_MHz": 4.41, "highest_NQR_line_MHz": 3.84}, "N2": {"Vzz_1e21_V_per_m2": -8.37, "asymmetry": 0.83, "isotope": "14N", "quadrupole_coupling_size_MHz": 4.14, "highest_NQR_line_MHz": 3.96}, "N3": {"Vzz_1e21_V_per_m2": 7.21, "asymmetry": 0.46, "isotope": "14N", "quadrupole_coupling_size_MHz": 3.56, "highest_NQR_line_MHz": 3.08}, "N4": {"Vzz_1e21_V_per_m2": -6.6, "asymmetry": 0.87, "isotope": "14N", "quadrupole_coupling_size_MHz": 3.26, "highest_NQR_line_MHz": 3.15}, "N5": {"Vzz_1e21_V_per_m2": -8.5, "asymmetry": 0.44, "isotope": "14N", "quadrupole_coupling_size_MHz": 4.2, "highest_NQR_line_MHz": 3.61}, "H1": {"Vzz_1e21_V_per_m2": 3.29, "asymmetry": 0.19, "isotope": "2H", "quadrupole_coupling_size_MHz": 0.227, "highest_NQR_line_MHz": 0.181}, "H2": {"Vzz_1e21_V_per_m2": 3.38, "asymmetry": 0.19, "isotope": "2H", "quadrupole_coupling_size_MHz": 0.234, "highest_NQR_line_MHz": 0.186}, "H3": {"Vzz_1e21_V_per_m2": 2.59, "asymmetry": 0.18, "isotope": "2H", "quadrupole_coupling_size_MHz": 0.179, "highest_NQR_line_MHz": 0.142}, "Cl": {"Vzz_1e21_V_per_m2": -5.5, "asymmetry": 0.18, "Vzz_axis": "at 20° to the line to its nearest atom, an H", "isotope": "35Cl", "quadrupole_coupling_size_MHz": 10.9, "highest_NQR_line_MHz": 5.46}}}, "ground_state": {"method": "r²SCAN+rVV10", "program": "dft", "energy_above_hull_meV_per_atom": 198, "magnetic_order": "none"}, "notes_on_the_results": {"notes": ["By Löwdin's projections, Cl's p orbital along the axis of Vzz holds 1.94 electrons, and the two across it 1.88 each on average. These counts move charge from anions to cations, so they compare only between sites with like neighbours, and to about 0.03 electron. In our tests an imbalance of under 0.2 electron followed the gradient poorly.", "Where the asymmetry is near 1, Vzz's sign and axis say little."]}, "run_times": {"this_property": ["r²SCAN+rVV10 single point with electric field gradients (42 atoms, 80 k-points): 21 s on 16 vCPUs (AMD EPYC).", "r²SCAN+rVV10 single point (42 atoms, 80 k-points): 31 s on 16 vCPUs (AMD EPYC).", "Together these used 14 vCPU-minutes."]}}